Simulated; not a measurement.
{"formula": "K2CuCoCl6", "space_group": "P-1", "property": "refractive index and optical absorption", "method": {"name": "r²SCAN+U by independent particles, moved to HSE06's gap, without excitons, local fields, phonons or spin–orbit coupling", "program": "dft", "known_error": "We have no test on magnets, and in our tests on 54 other crystals with direct gaps over 1.2 eV, it missed the refractive index measured below the gap by 3% on average."}, "notes": ["The onsets share the error of HSE06's gap. In our tests on 44 magnetic insulators of 3d metals, HSE06 missed the measured gap, mostly an edge of absorption, by 0.7 eV on average, and was usually too wide.", "The remaining notes are on the crystal's structure and ground state.", "The crystal's structure is within 0.1 Å of space group I4/m.", "r²SCAN binds monovalent Cu in halides too weakly against divalent Cu and the metal, by 0.3 to 0.5 eV for each Cu atom in our tests against measurement. So it makes the real CuCl, CuBr and CuI unstable, and halides with less Cu too stable.", "r²SCAN+U can choose the wrong magnetic order, or give one to a crystal that really has none.", "With a U, an order of the d orbitals can distort a crystal far more than it really does."], "caution": "Some of these results are doubtful; see the notes after them.", "values": {"refractive_index_at_long_wavelengths": 1.91, "electronic_permittivity": 3.64, "refractive_index_at_589_nm": 2.07, "refractive_index_at_589_nm_by_polarisation": {"perpendicular to the ab plane": 1.84, "at 7° from b": 2.17, "at 7° from a": 2.18}, "birefringence_at_long_wavelengths": 0.192, "birefringence_at_589_nm": 0.347, "abbe_number": null, "onset_of_direct_absorption_at_1_per_μm_eV": 2.5, "onset_above_band_gap_eV": 0.06, "onset_of_direct_absorption_at_10_per_μm_eV": 2.64, "direct_absorption_at_589_nm_per_μm": 0, "efficiency_of_an_ideal_solar_cell_0.5_μm_thick_by_direct_absorption_percent": 12.1}, "structure": {"cell": {"a": 6.616, "b": 6.646, "c": 7.055, "alpha": 117.95, "beta": 117.57, "gamma": 90.15}, "sites": [["K", "2i", 0.2499, 0.7495, 0.5001], ["Cu", "1a", 0, 0, 0], ["Co", "1e", 0.5, 0.5, 0], ["Cl", "2i", 0.1827, 0.7063, 0.9952], ["Cl", "2i", 0.2773, 0.2743, 0.5541], ["Cl", "2i", 0.2944, 0.1855, 0.0018]], "relaxed_in": "r²SCAN+U (U = 2.3 eV on Co)", "starting_structure": "a calculated one from the Alexandria database"}, "ground_state": {"method": "r²SCAN+U", "program": "dft", "energy_above_hull_meV_per_atom": 23, "magnetic_order": "antiferromagnetic"}, "notes_on_the_results": {"notes": ["Every transition is moved up by 1.34 eV, which makes the least direct gap 2.50 eV, as in HSE06. The band gap in HSE06 is 2.44 eV, and without phonons nothing is absorbed between the two.", "The transition across r²SCAN+U's least direct gap is weak: its Kane energy 2|p|²/m is 0.30 eV, as a mean over polarisations. No transition at that point up to 3.0 eV higher has a mean Kane energy of 1 eV.", "Some polarisation reaches 1 per μm at 2.50 eV, and at 2.70 eV all of them do, a spread of 0.20 eV. The first polarisation lies at 13° from a and the last perpendicular to the ab plane, 90° apart.", "Up to 9 eV, the mean ε₂, smoothed by 0.1 eV, has peaks of 2.1 at 2.7 eV, 2.4 at 3.1 eV and 2.2 at 5.1 eV.", "The mean index rises by 0.4245 from 656 to 486 nm, for an Abbe number of 2.5, which doesn't count, since the crystal absorbs at or near those wavelengths.", "Sunlight (AM1.5G) offers 6.9 mA/cm² above the band gap of 2.44 eV, of which a film 500 nm thick on a mirror, with no reflection at its front, absorbs 6.2 by direct transitions. With only the radiative loss of a perfect absorber with that gap, a film's efficiency would be 12.1%. That is as uncertain as the absorption near the edge.", "The shift exceeds the gap that it corrects, so the strength of the absorption near the edge is uncertain. Where that absorption is strong, the index is uncertain too, even at long wavelengths. In a magnet one shift for all transitions is crude, and those within an ion's own shell, which colour many such crystals, are missing.", "The remaining notes are on the crystal's structure and ground state.", "The crystal's relaxation began in space group I4/m with 10 atoms in the primitive cell, and didn't keep that symmetry.", "The crystal has moments on Cu, which has no U, and in our tests on such compounds the gap in r²SCAN+U was typically a third of HSE06's."]}, "run_times": {"this_property": ["HSE06 single point with band energies (20 atoms, 18 k-points, bands at 8 k-points, spin-polarised): 86 s on 16 vCPUs (Intel Xeon).", "r²SCAN+U single point with independent-particle optics (20 atoms, 90 k-points, 45-point k-mesh for the optics, 193 bands, k·p interpolation between the k-points, spin-polarised): 2.8 min on 16 vCPUs (Intel Xeon).", "r²SCAN+U single point with independent-particle optics (20 atoms, 90 k-points, 1 k-point for the optics, 40 empty bands, spin-polarised): 79 s on 16 vCPUs (Intel Xeon).", "Together these used 89 vCPU-minutes."]}}